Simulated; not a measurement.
{"formula": "WSb2O6", "space_group": "P-1", "property": "point defect", "of": {"defect": "W on Sb's site", "site": ["Sb", "2i", 0.3787, 0.9235, 0.3335]}, "method": {"name": "r²SCAN supercell at one k-point, searched from several starting structures in PBEsol, relaxed in VASP, given its energies by single points in our DFT code, corrected for its size, and set against HSE06's band edges", "program": "VASP 6.6.1 for the supercells' structures, with our DFT code for their energies, our DFT code for the band edges and the permittivity, and pydefect 0.10.1 for the correction", "known_error": "This sort of defect wasn't checked systematically, but donors' levels deeper than 0.1 eV were 0.4 eV from measured ones on average, and anion vacancies' 0.6 eV; formation energies were 0.5 eV off for Schottky and Frenkel pairs, nearly all in halides, and a like calculation of neutral oxygen vacancies was 0.8 eV off. All those tests but the oxygen vacancies' had VASP's energies for the supercells, and not our DFT code's. The cells weren't relaxed again in our DFT code, which would usually change the energies only slightly. A capture's relaxation and emission peak are more sensitive to that."}, "notes": ["Where W has a partly filled d or f shell, its levels are less sure, since r²SCAN misplaces such a shell.", "Each charge's spin was chosen at a k-point that splits degenerate levels, and in PBEsol unless another came close there, so a higher one may be the true one. Only the nearest neighbours are listed, so longer bonds may be left out. In such a compound of W, HSE06's gap may be too wide as well as too narrow, and the levels' depths err with it. The edges' error also passes into the formation energies of charged states, and of those with a shallow or localised carrier.", "The remaining notes are on the crystal's structure and ground state.", "The gap in r²SCAN is typically 20 to 30% too narrow, by our tests."], "caution": "Some of these results are doubtful; see the notes after them.", "values": {"host_band_gap_eV": 2.44, "stable_charges": [3, 2, 1], "further_charges_may_be_stable": true, "transition_levels": [{"charges": "+3/+2", "above_valence_band_eV": 2.08, "below_conduction_band_eV": 0.36, "kind": "electron localised at the defect"}, {"charges": "+2/+1", "above_valence_band_eV": null, "below_conduction_band_eV": null}], "formation_energy_with_fermi_level_at_valence_band_top_eV": {"+3": -3.73, "+2": -1.65, "+1": null}, "formation_energy_with_fermi_level_in_mid_gap_eV": -0.07, "growth_for_these_energies": {"favours_the_defect": "most", "chemical_potentials_from_elements_at_0_K_eV": {"W": -2.04, "Sb": 0.0}, "in_equilibrium_with": ["elemental Sb", "solid W₉O₂₆ (structure by analogy)"]}, "opposite_growth": {"chemical_potentials_from_elements_at_0_K_eV": {"W": -3.57, "Sb": -0.57}, "in_equilibrium_with": ["solid SbO₂ from the Materials Project"], "adds_to_formation_energy_eV": 0.96}, "unpaired_electrons": {"+3": 0, "+2": 1}, "capture_of_a_carrier": {"charge_before": 2, "captures": "hole", "zero_phonon_line_eV": 2.08, "relaxation_energy_eV": 0.81, "mean_phonon_energy_meV": 75, "huang_rhys_factor": 10.8, "classical_barrier_to_nonradiative_capture_eV": 0.5, "emission_peak_if_radiative_eV": 1.27, "emission_width_at_300_K_eV": 0.61}}, "structure": {"cell": {"a": 7.471, "b": 7.501, "c": 10.252, "alpha": 70.81, "beta": 71.17, "gamma": 83.31}, "sites": [["W", "2i", 0.2277, 0.2714, 0.0107], ["W", "2i", 0.2681, 0.7734, -0.0002], ["Sb", "2i", 0.0683, 0.1255, 0.671], ["Sb", "2i", 0.1279, 0.5683, 0.6682], ["Sb", "2i", 0.3787, 0.9235, 0.3335], ["Sb", "2i", 0.425, 0.374, 0.3319], ["O", "2i", 0.0246, 0.7439, 0.9432], ["O", "2i", 0.0895, 0.7337, 0.1866], ["O", "2i", 0.1241, 0.8023, 0.434], ["O", "2i", 0.1942, 0.3774, 0.5635], ["O", "2i", 0.2424, 0.0895, 0.1852], ["O", "2i", 0.2504, 0.4747, 0.0599], ["O", "2i", 0.2453, 0.0253, 0.9435], ["O", "2i", 0.2659, 0.4031, 0.813], ["O", "2i", 0.3079, 0.1173, 0.4354], ["O", "2i", 0.3833, 0.69, 0.5626], ["O", "2i", 0.4011, 0.7576, 0.8147], ["O", "2i", 0.4749, 0.7541, 0.0577]], "relaxed_in": "r²SCAN", "starting_structure": "a calculated one from the Materials Cloud three-dimensional crystals database, as copied in the data set Massive Atomic Diversity"}, "ground_state": {"method": "r²SCAN", "program": "our DFT code", "energy_above_hull_meV_per_atom": 0, "magnetic_order": "none"}, "notes_on_the_results": {"notes": ["Charges from +3 to +1 were calculated, in a supercell of 72 atoms whose images lie 10.0 Å apart. There, at one mean-value k-point, away from Γ, VASP relaxed eleven defect structures with PBEsol, and then, with r²SCAN, the best at each charge that the defect held. A relaxation stops, often at its first step in the second functional, once it is predicted to gain under 4 meV more in the first or 8 meV in the second, and that gain is counted. One that runs out of steps may have up to 50 meV left. The size correction (after Kumagai and Oba) uses a static permittivity of 19 to 76 by axis. Of three sites it is on the one that is lowest in PBEsol at a charge of +3. Its other charges were started only there, and on another site its levels may differ. Of the four sites that Sb has, only three were calculated.", "Aligned by the mean electrostatic potential, HSE06's valence-band top lies 0.42 eV below r²SCAN's, and its conduction-band bottom 0.30 eV above r²SCAN's, whose gap is 1.72 eV with the supercell's settings. These values leave out spin–orbit coupling, which narrows the ground state's gap by 0.02 eV. Unless it is said below, a deep level stays put while those edges move, so its depth changes by that edge's shift.", "The formation energies and levels are from single points in our DFT code with r²SCAN, at the same k-point, on the structures that VASP relaxed: the perfect cell's and the defect's at a charge of +3, and also as the trapped electron distorts it. The elements' energies are our DFT code's too, as the chemical potentials are. The structures, the spins, the orbitals that decide which states count, the band masses and the relaxation that follows a capture are VASP's. So are r²SCAN's own gap and band edges above, and the energy by which the perfect crystal traps a carrier, which therefore compares only roughly with the energies here.", "At the level (+3/+2) the electron is localised on a single W (one with 5 O neighbours). Its energy is taken from the orbital that it fills, in the distorted cell with that orbital empty, since r²SCAN would spread it out, and moves with the conduction-band bottom from r²SCAN to HSE06. The level (+2/+1) isn't given: a further electron may well be held like the one before it, but this method can't show how deeply. It isn't known whether the defect can turn negative.", "At a charge of +3, it has 4 O at 1.77 to 1.83 Å, where Sb had 3 O at 1.99 to 2.09 Å, and lies 0.5 Å off the site, and one O atom has moved 1.7 Å towards the defect's site. At a charge of +2 the defect has the localised electron. 68% of its orbital is on one W, with 9% on one O nearby. The W's 5 bonds to O, of 1.77 to 2.33 Å, change by between −0.01 and +0.08 Å. Another bond of 2.36 Å, between one O and one Sb, shortens by 0.20 Å.", "At a charge of +2 the defect can capture a hole from the valence-band top, which frees 2.08 eV. The atoms then move, by 3.2 amu^½ Å in mass-weighted distance, and give 0.81 eV to phonons, so the emission peaks at 1.27 eV. Of that relaxation, 0.32 eV is the correction for the cell's size, mostly for the ions' polarisation beyond it. The motion and its forces are only those within the cell. By the forces that set off that motion, the phonons' mean energy is 75 meV, and so the Huang–Rhys factor is 11. That makes the band 0.58 eV wide at half its height in the cold, and 0.61 eV at 300 K. The two states' parabolas cross 0.50 eV up, which is the classical barrier to capture without light. Any error in HSE06's gap passes into these energies. Stiff modes rule the phonons' mean energy, so the Huang–Rhys factor is a lower bound. This isn't the light of a transition within W's own d or f shells, which wasn't calculated. The hole is taken from its band's edge, though by this method it first traps itself in this crystal, by 0.35 eV, which would lower the zero-phonon line by as much. In our tests in GaN, this method's emission peaks were 0.15 to 0.9 eV too low.", "Whether a charge more negative than +1 is stable isn't known, since that turns on an energy that this method can't give.", "These numbers aren't settled, and are only for information. With the Fermi level at the valence-band top, the formation energy came out at 0.75 eV or less at a charge of +1 and 3.18 eV or less at 0. A bound isn't a run's energy, but that of the next charge with a weakly bound carrier added.", "O₂ is taken as no richer than at 1000 K and 1 bar, and all else is at 0 K. With the Fermi level less than 1.24 eV above the valence-band top its energy is below zero, so it would form until it had pushed the Fermi level back."]}, "run_times": {"this_property": ["Our DFT code, r²SCAN single point (36 atoms, 18 k-points): 23 s on 4 vCPUs (Intel Xeon 6975P-C).", "Our DFT code, HSE06 single point (36 atoms, 18 k-points): 93 s on 32 vCPUs (AMD EPYC).", "Our DFT code, r²SCAN single point with band energies (36 atoms, 45 k-points, bands at 4 k-points): 56 s on 4 vCPUs (Intel Xeon 6975P-C).", "Our DFT code, r²SCAN DFPT Γ-point phonons, permittivity and Born charges with their ground state (36 atoms, 40 k-points, further k-points of its own for the field's response): 6.6 min on 16 vCPUs (AMD EPYC).", "Our DFT code, r²SCAN DFPT Γ-point phonons with their ground state (36 atoms, 140 k-points): 23 min on 16 vCPUs (AMD EPYC).", "pydefect, finite-size charge corrections, 21 runs: 2 to 8 s each on 4 vCPUs, summing to 63 s.", "Our DFT code, r²SCAN single point, 3 runs (72 atoms, 1 k-point): from 15 s (charged cell) to 1.8 min on 4 vCPUs (Intel Xeon), summing to 3.3 min.", "Our DFT code, r²SCAN single point with band energies (36 atoms, 45 k-points, bands at 12 k-points): 3.3 min on 4 vCPUs (Intel Xeon).", "Its runs, timed or not, include those on the perfect crystal, and any on an element, but not those behind its hull of competing phases."]}}